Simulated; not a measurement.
{"formula": "KRh2In9", "space_group": "P6/mmm", "property": "Bader charges", "method": {"name": "r²SCAN, with Bader's analysis of the density", "program": "our DFT code", "known_error": "In our tests on over 100 crystals, our DFT code's and VASP's mean charges of an element differed by 0.01 e in the median, and by about 0.3 e at most, in perchlorates, where our DFT code's match a calculation with all the electrons."}, "notes": ["Sites are numbered by element in the order of the structure's list, and are given only where an element's atoms differ by 0.05 e or more.", "A Bader charge is not an oxidation state: in a salt it's usually smaller, and in an alloy it also counts how the atoms share the space.", "Our own script averages the atoms' charges, and gives any maximum of the density on a bond between two like atoms of a non-metal or metalloid to those atoms.", "Electrons between the atoms, as in an electride, count as an atom's unless the density has a maximum there."], "values": {"mean_charges_e": {"K": 0.78, "Rh": -1.01, "In": 0.14}, "charges_of_unlike_sites_e": {"In1": 0.3, "In2": 0.06}, "mean_basin_volumes_Å3": {"K": 23.4, "Rh": 20.6, "In": 25.6}}, "structure": {"cell": {"a": 8.946, "c": 4.254}, "sites": [["K", "1a", 0, 0, 0], ["Rh", "2c", "1/3", "2/3", 0], ["In", "3f", 0.5, 0, 0], ["In", "6m", 0.2073, 0.4146, 0.5]], "relaxed_in": "r²SCAN", "starting_structure": "a calculated one, made by putting other elements into a structure from the Materials Project or the Crystallography Open Database and relaxing it with the learned potential PET-OMat"}, "ground_state": {"method": "r²SCAN", "program": "our DFT code", "energy_above_hull_meV_per_atom": 0, "magnetic_order": "none"}, "run_times": {"this_property": ["Our DFT code, r²SCAN single point with Bader charges (12 atoms, 432 k-points): 33 s on 4 vCPUs (AMD EPYC)."]}}